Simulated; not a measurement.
{"formula": "Sr2Al2Br", "space_group": "R-3m", "property": "relaxed structure and formation energy", "method": {"name": "r²SCAN+rVV10", "program": "dft"}, "notes": ["A learned potential took the relaxation's first steps, and DFT finished it. No distortion of lower symmetry was looked for, except any that an order of spins or orbitals brings, so the crystal may be unstable against one.", "The hull is built from a list of measured and predicted phases of these elements, in the same method. Most of those were relaxed by a learned potential and then loosely by DFT, which in a few left the potential's cell as it was.", "The states at the Fermi level are averaged over about 0.1 eV.", "The formation energy is relative to fcc Sr (ferromagnetic in r²SCAN+rVV10, unlike the real metal; the moments lower that metal by about 8 meV per Sr atom), fcc Al and solid Br₂.", "Our list of phases has no other structure of this formula, so none was compared."], "structure": {"cell": {"a": 4.488, "c": 25.677}, "sites": [["Sr", "6c", 0, 0, 0.4145], ["Al", "6c", 0, 0, 0.1706], ["Br", "3a", 0, 0, 0]], "relaxed_in": "r²SCAN+rVV10", "before_relaxation": {"source": "a calculated one from the Alexandria database", "space_group": "R-3m", "cell": {"a": 4.511, "c": 26.211}, "sites": [["Sr", "6c", 0, 0, 0.416], ["Al", "6c", 0, 0, 0.1698], ["Br", "3a", 0, 0, 0]]}}, "values": {"formation_energy_eV_per_atom": -0.953, "energy_above_hull_meV_per_atom": 0, "cohesive_energy_eV_per_atom": 3.52, "band_gap_eV": 0.0, "states_at_fermi_level_per_eV_per_atom": 0.34, "unenhanced_sommerfeld_coefficient_mJ_per_K2_per_mol_of_atoms": 0.81, "density_g_per_cm3": 3.44, "volume_Å3_per_atom": 29.86, "magnetic_order": "none", "dimensions_of_bonding": 3, "is_polar": false, "nearest_neighbours_Å": {"Al–Al": 2.6, "Sr–Br": 3.33}, "neighbours": {"Sr": "3 Br at 3.33 Å and 3 Al at 3.33 Å", "Al": "3 Al at 2.60 Å and 3 Sr at 3.33 Å", "Br": "6 Sr at 3.33 Å [BrSr₆ octahedron, angles 85 to 95°]"}, "lowest_mixture_of_other_formulas": [{"formula": "Sr4Al5", "space_group": "P6_3/mmc", "share_of_atoms": 0.573, "formation_energy_eV_per_atom": -0.288, "structure_is_by_analogy": true}, {"formula": "SrBr2", "space_group": "P4/n", "share_of_atoms": 0.3, "formation_energy_eV_per_atom": -2.424, "structure_is_from": "the Materials Project"}, {"formula": "Sr5Al9", "space_group": "R-3m", "share_of_atoms": 0.127, "formation_energy_eV_per_atom": -0.305, "structure_is_from": "the Materials Project"}], "energy_above_that_mixture_meV_per_atom": -22}, "notes_on_the_results": {"notes": ["Through its 3 Br, Sr shares edges with 3 Sr, and corners with 9 Sr (Sr–Br–Sr 85 to 180°). That count leaves out Al.", "The relaxed crystal is itself among the listed phases, one from Alexandria.", "No lower state came from starting with parallel or opposed spins."], "on_the_method": {"known_error": "On compounds with a large volume per atom in our tests, it missed measured formation enthalpies by 0.06 eV per atom and volumes by 1.7% on average. Its competing phases and elements may have used any of our builds. Put on one zero, their energies agreed within 0.13 meV per atom in nine of ten, but about one magnetic run in fifty ended in another state."}}, "run_times": {"relaxation_and_ground_state": ["The learned potential PET-MAD, first guess at the structure, which DFT may not use (5 atoms): 12 s on 4 vCPUs (Intel Xeon).", "r²SCAN+rVV10 single point, 8 runs: from 7 s (5 atoms, 256 k-points, light settings) to 14 s (10 atoms, 128 k-points, spin-polarised, light settings) on 4 vCPUs (Intel Xeon), summing to 85 s.", "r²SCAN+rVV10 single point, 2 runs (10 atoms, 128 k-points, spin-polarised, light settings): 7 to 9 s each on 16 vCPUs (Intel Xeon).", "r²SCAN+rVV10 relaxation (5 atoms, 338 k-points, 6 steps): 5 s on 16 vCPUs (Intel Xeon).", "r²SCAN+rVV10 single point with band energies (5 atoms, 392 k-points, bands at 156 k-points): 11 s on 16 vCPUs (Intel Xeon).", "Together these used 15 vCPU-minutes."]}}